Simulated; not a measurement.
{"material": "amorphous SiO₂/largely crystalline HfO₂ with an oxide layer of 75% Ba and 25% Ga", "family": "dipole layers between amorphous silica and largely crystalline hafnia", "design": {"dopant": "Ba", "codopant": "Ga", "share": 25}, "added_cations_1e14_per_cm2": {"Ba": 5.44, "Ga": 1.81}, "method": "Learned potentials made this structure. NEP89 quenched the two films, and PET-MAD relaxed them, and then, with every mass set to 25 u, melted the middle of the stack at 5000 K, held it at 3200 K for 4.5 ps, cooled it to 1400 K in 9 ps and then to 100 K, and relaxed it. r²SCAN at 500 eV (PAW, Γ point, dipole correction) then relaxed it for up to 12 steps, towards 0.12 eV/Å. Atoms tagged 0 stayed where the potentials put them, and those tagged 2 moved as one body. The undoped stacks' and crystalline oxides' values were calculated beforehand in the DFT code, with the same PAW files. A threshold shift is the vacuum step of a blank, which is the same stack with a layer of HfO₂, less this stack's.", "check_against_measurements": "This method missed its check: for six elements, differences between mean shifts were 0.32 V off, where 0.25 was allowed and predicting no change gives 0.44. That supports a large change's direction, and not its size. The other quantities are unchecked. No measured shift was compared for Ba. No measured shift was compared for Ga.", "limits": "There is no silicon channel, gate metal or fixed charge, and the layer was put at the interface by hand. The potentials have no explicit long-range electrostatics. PET-MAD's energies favour large dipoles more than r²SCAN's do, so it probably exaggerates differences between layers. The slab's free faces can set its gap. The melt's height is fixed by an assumed volume for each oxide, which the added thickness mostly repeats.", "note": "This is one small glass. Its step scatters from glass to glass by 0.6 to 1.2 V, depending on the layer, so only the mean of many is a prediction. A state's shares are as the DFT code divides it among the atoms, and another division would give other shares.", "zero_of_the_shifts": "The blank only adds HfO₂ to HfO₂, which should shift nothing, yet its vacuum step lies 0.26 ± 0.05 V from that of the stack with no layer, for an unknown cause. So the zero of these shifts is unsure by about that much, and those from the blank were mostly more negative than the measured ones.", "threshold_shift_of_all_cells_V": {"mean": -0.986, "standard_error": 0.088, "cells": 128, "mean_from_the_stack_with_no_layer": -0.721}, "r2SCAN": {"vacuum_step_hafnia_less_silica_eV": -2.536, "slab_gap_eV": 2.703, "highest_filled_state_shares": {"O": 0.94, "Si": 0.05, "Hf": 0.0, "Ga": 0.0, "Ba": 0.01}, "lowest_empty_state_shares": {"O": 0.45, "Si": 0.0, "Hf": 0.55, "Ga": 0.0, "Ba": 0.0}, "threshold_shift_V": 0.861, "largest_force_left_eV_per_angstrom": 0.098, "dopants": {"Ba": {"effective_coordination_number": 5.92, "oxygen_bond_angstrom": 2.69, "share_of_its_oxygens_on_Si": 0.64, "share_of_its_oxygens_on_Hf": 0.39}, "Ga": {"effective_coordination_number": 3.9, "oxygen_bond_angstrom": 1.865, "share_of_its_oxygens_on_Si": 0.86, "share_of_its_oxygens_on_Hf": 0.0}}, "Si_O_Si_bridges": 41, "oxygens_on_one_Si": 14, "O_O_bonds": 0}, "structure_from_the_learned_potentials": {"cell_angstrom": [10.5, 10.5, 30.0], "elements": "O O O Si O O O Si Si Si O O O O Si O O O O O O O O O O Si Si O O O Si Si O Si O O Si O O O Si Si Si O Si O O Si O O O O O O O O Si O Si O O Si Si O Si O Si Si O Si O O O Hf O O Hf O O Hf O O O Hf O O Hf Hf Hf O O Hf Hf O O O Hf Hf O O O O O O O Hf O Hf Hf Hf O O O O O O O Hf O O Hf O O Hf O Hf O O O Hf Hf O Hf O O O O O O O O Hf Hf O O Ga Ga Ba O Ba Ba Ba O O Ba Ba O O O O O", "tags": "10011101101011011000001010011010111000100000101001110010001011000011011122122111111212222111221121222212211112121222111122112111111121211222212111111111111111111", "positions_angstrom": [[7.515, 9.088, 13.943], [8.244, 7.063, 5.437], [1.873, 1.411, 7.256], [1.438, 3.424, 11.53], [0.646, 4.615, 12.232], [2.564, 6.264, 10.366], [1.326, 9.439, 7.525], [6.657, 6.383, 10.938], [9.597, 2.579, 9.862], [7.905, 9.722, 8.732], [7.22, 1.193, 13.098], [9.821, 8.393, 6.715], [8.874, 6.805, 14.136], [2.492, 2.776, 12.57], [4.308, 3.884, 6.645], [1.051, 9.58, 12.387], [4.815, 3.614, 10.746], [9.495, 9.501, 9.062], [7.973, 9.884, 5.521], [5.726, 4.216, 5.922], [7.394, 2.097, 5.789], [3.8, 10.243, 7.75], [1.639, 0.656, 14.429], [7.485, 3.846, 7.838], [5.146, 6.923, 10.665], [7.238, 3.66, 6.225], [0.405, 1.994, 7.005], [0.284, 2.376, 10.991], [7.39, 5.935, 9.582], [1.698, 5.361, 7.992], [6.253, 5.776, 15.42], [2.68, 9.256, 8.373], [2.283, 3.743, 10.13], [2.503, 9.468, 11.614], [8.262, 2.028, 10.48], [7.784, 0.582, 7.851], [1.443, 4.853, 6.461], [3.001, 4.612, 5.951], [5.294, 3.151, 13.31], [8.394, 4.509, 5.447], [8.338, 4.94, 8.696], [3.43, 1.327, 7.646], [1.965, 6.646, 8.931], [0.536, 7.417, 8.988], [7.594, 7.499, 13.506], [4.382, 4.26, 8.249], [9.365, 4.228, 9.717], [0.031, 8.687, 8.118], [7.431, 8.528, 7.694], [2.41, 9.537, 9.983], [6.936, 4.343, 15.177], [7.481, 7.393, 11.887], [0.649, 3.451, 6.368], [0.347, 5.81, 5.658], [6.995, 9.62, 9.992], [4.195, 2.248, 6.558], [9.213, 5.822, 5.973], [9.158, 5.789, 7.6], [5.074, 4.278, 12.217], [9.852, 1.128, 6.125], [6.222, 6.814, 14.179], [0.619, 9.975, 13.928], [8.248, 0.815, 6.297], [3.086, 7.684, 8.312], [8.273, 8.459, 6.278], [10.147, 2.132, 8.401], [3.719, 6.698, 11.403], [3.748, 3.476, 9.549], [3.798, 1.894, 9.118], [7.946, 0.154, 14.114], [3.132, 8.02, 12.127], [3.948, 5.462, 12.466], [9.272, 1.087, 22.288], [5.349, 9.923, 22.988], [0.78, 8.777, 14.987], [4.075, 2.781, 24.186], [5.548, 6.244, 22.676], [4.854, 5.753, 16.294], [9.646, 7.927, 21.916], [2.57, 4.071, 20.53], [7.353, 3.595, 17.968], [2.117, 4.558, 18.646], [9.975, 7.786, 18.714], [2.968, 7.806, 23.932], [2.122, 7.367, 18.435], [1.18, 4.457, 22.493], [5.442, 2.711, 22.646], [7.902, 1.044, 23.824], [0.511, 6.453, 22.476], [2.188, 4.293, 15.773], [7.32, 0.797, 15.489], [7.478, 0.576, 20.476], [2.728, 4.46, 23.795], [3.529, 9.761, 24.381], [9.062, 3.825, 21.96], [7.29, 6.976, 21.678], [0.11, 2.655, 22.752], [5.679, 2.802, 18.701], [6.148, 8.192, 23.477], [6.997, 6.031, 24.173], [3.934, 4.364, 22.15], [6.463, 4.429, 22.269], [7.158, 2.634, 20.362], [8.862, 9.565, 23.786], [1.274, 8.402, 23.023], [8.483, 4.24, 19.902], [9.798, 4.129, 18.414], [0.488, 6.062, 18.542], [5.847, 6.53, 18.247], [8.123, 7.666, 23.347], [6.338, 0.711, 18.788], [9.271, 2.714, 24.305], [9.594, 0.138, 14.058], [1.597, 2.79, 24.358], [1.699, 6.215, 24.237], [1.252, 0.798, 22.817], [1.292, 2.536, 20.813], [5.507, 9.33, 18.981], [4.464, 2.69, 17.139], [4.749, 7.419, 19.773], [10.36, 9.894, 22.224], [4.002, 7.834, 22.274], [5.073, 8.31, 17.338], [3.531, 4.409, 17.106], [6.286, 0.101, 24.563], [8.604, 4.61, 16.619], [8.987, 9.81, 20.488], [7.228, 8.274, 18.755], [9.905, 5.822, 20.425], [2.808, 7.996, 20.154], [2.331, 0.851, 19.97], [7.494, 5.858, 19.362], [8.034, 4.357, 23.671], [10.139, 6.034, 16.742], [6.565, 0.982, 22.259], [2.033, 6.261, 20.946], [3.866, 2.523, 20.01], [6.796, 2.796, 24.154], [9.427, 6.09, 23.683], [3.952, 0.984, 22.31], [4.153, 6.072, 24.195], [8.595, 7.599, 20.095], [2.828, 1.18, 23.956], [3.634, 9.86, 19.423], [9.521, 3.642, 15.269], [5.969, 1.812, 14.498], [3.106, 1.338, 13.446], [0.96, 6.04, 14.258], [7.257, 6.352, 16.627], [2.962, 9.627, 16.468], [5.941, 1.014, 10.817], [8.689, 3.648, 12.786], [1.423, 9.646, 20.711], [3.5, 0.121, 12.104], [0.751, 2.294, 16.336], [8.959, 8.427, 16.454], [6.504, 5.044, 11.913], [1.726, 0.871, 18.204], [4.354, 1.024, 14.744], [6.136, 9.62, 20.967], [4.919, 4.772, 18.828]]}, "structure_after_r2SCAN": {"cell_angstrom": [10.5, 10.5, 30.0], "elements": "O O O Si O O O Si Si Si O O O O Si O O O O O O O O O O Si Si O O O Si Si O Si O O Si O O O Si Si Si O Si O O Si O O O O O O O O Si O Si O O Si Si O Si O Si Si O Si O O O Hf O O Hf O O Hf O O O Hf O O Hf Hf Hf O O Hf Hf O O O Hf Hf O O O O O O O Hf O Hf Hf Hf O O O O O O O Hf O O Hf O O Hf O Hf O O O Hf Hf O Hf O O O O O O O O Hf Hf O O Ga Ga Ba O Ba Ba Ba O O Ba Ba O O O O O", "tags": "10011101101011011000001010011010111000100000101001110010001011000011011122122111111212222111221121222212211112121222111122112111111121211222212111111111111111111", "positions_angstrom": [[7.652, 9.436, 13.518], [8.244, 7.063, 5.437], [1.873, 1.411, 7.256], [1.497, 3.524, 11.491], [0.733, 4.751, 12.153], [2.597, 6.318, 10.37], [1.326, 9.439, 7.525], [6.698, 6.478, 10.874], [9.647, 2.592, 9.868], [7.905, 9.722, 8.732], [7.375, 1.576, 13.091], [9.821, 8.393, 6.715], [9.14, 7.247, 13.958], [2.575, 2.922, 12.543], [4.308, 3.884, 6.645], [1.136, 9.771, 12.341], [4.827, 3.64, 10.792], [9.495, 9.501, 9.062], [7.973, 9.884, 5.521], [5.726, 4.216, 5.922], [7.394, 2.097, 5.789], [3.8, 10.243, 7.75], [1.779, 0.898, 14.341], [7.485, 3.846, 7.838], [5.194, 7.065, 10.648], [7.238, 3.66, 6.225], [0.405, 1.994, 7.005], [0.346, 2.454, 10.997], [7.358, 5.94, 9.521], [1.698, 5.361, 7.992], [6.668, 6.186, 15.283], [2.68, 9.256, 8.373], [2.323, 3.797, 10.085], [2.572, 9.579, 11.574], [8.338, 2.01, 10.498], [7.784, 0.582, 7.851], [1.443, 4.853, 6.461], [3.001, 4.612, 5.951], [5.331, 3.383, 13.428], [8.394, 4.509, 5.447], [8.338, 4.94, 8.696], [3.43, 1.327, 7.646], [1.965, 6.646, 8.931], [0.536, 7.417, 8.988], [7.828, 7.825, 13.273], [4.382, 4.26, 8.249], [9.36, 4.239, 9.728], [0.031, 8.687, 8.118], [7.431, 8.528, 7.694], [2.423, 9.585, 9.964], [7.361, 4.772, 15.015], [7.676, 7.452, 11.7], [0.649, 3.451, 6.368], [0.347, 5.81, 5.658], [6.993, 9.623, 9.992], [4.195, 2.248, 6.558], [9.213, 5.822, 5.973], [9.158, 5.789, 7.6], [5.106, 4.396, 12.228], [9.852, 1.128, 6.125], [6.491, 7.193, 14.043], [0.768, 10.211, 13.877], [8.248, 0.815, 6.297], [3.086, 7.684, 8.312], [8.273, 8.459, 6.278], [10.147, 2.132, 8.401], [3.766, 6.803, 11.362], [3.789, 3.476, 9.556], [3.798, 1.894, 9.118], [8.091, 0.427, 13.99], [3.161, 8.117, 12.104], [3.992, 5.593, 12.448], [9.889, 1.543, 22.107], [5.965, 10.38, 22.808], [1.022, 9.027, 14.928], [4.692, 3.237, 24.006], [6.164, 6.7, 22.495], [5.31, 6.183, 16.215], [10.262, 8.381, 21.722], [3.164, 4.532, 20.34], [7.824, 4.058, 17.822], [2.597, 5.005, 18.494], [10.492, 8.223, 18.472], [3.585, 8.263, 23.752], [2.636, 7.784, 18.283], [1.797, 4.913, 22.312], [6.058, 3.167, 22.465], [8.519, 1.5, 23.643], [1.127, 6.909, 22.295], [2.646, 4.85, 15.647], [7.417, 0.889, 15.418], [8.018, 1.027, 20.271], [3.345, 4.916, 23.615], [4.146, 10.218, 24.2], [9.66, 4.273, 21.773], [7.896, 7.432, 21.5], [0.726, 3.111, 22.572], [6.176, 3.21, 18.509], [6.764, 8.648, 23.297], [7.613, 6.488, 23.993], [4.551, 4.82, 21.97], [7.079, 4.886, 22.088], [7.644, 3.092, 20.204], [9.479, 10.021, 23.606], [1.89, 8.858, 22.842], [9.002, 4.696, 19.736], [10.279, 4.543, 18.22], [0.963, 6.476, 18.292], [6.34, 6.941, 18.118], [8.74, 8.122, 23.167], [6.877, 1.17, 18.586], [9.888, 3.17, 24.125], [9.739, 0.35, 14.047], [2.214, 3.246, 24.177], [2.315, 6.672, 24.056], [1.869, 1.254, 22.637], [1.877, 3.0, 20.644], [6.03, 9.788, 18.746], [5.035, 3.152, 16.872], [5.286, 7.896, 19.604], [10.976, 10.35, 22.044], [4.618, 8.29, 22.094], [5.595, 8.714, 17.162], [4.007, 4.841, 16.949], [6.902, 0.557, 24.383], [9.044, 5.017, 16.433], [9.53, 10.258, 20.317], [7.749, 8.725, 18.602], [10.461, 6.271, 20.197], [3.352, 8.449, 19.98], [2.864, 1.308, 19.742], [8.021, 6.31, 19.194], [8.651, 4.814, 23.49], [10.562, 6.434, 16.522], [7.182, 1.439, 22.079], [2.648, 6.716, 20.815], [4.389, 2.926, 19.773], [7.412, 3.253, 23.973], [10.043, 6.546, 23.503], [4.568, 1.441, 22.129], [4.77, 6.528, 24.014], [9.165, 8.07, 19.905], [3.444, 1.636, 23.776], [4.144, 10.304, 19.179], [9.921, 3.978, 15.119], [6.062, 1.985, 14.492], [3.256, 1.466, 13.332], [1.215, 6.392, 13.998], [7.694, 6.764, 16.466], [3.274, 9.811, 16.357], [6.048, 1.07, 10.811], [8.804, 3.903, 12.708], [1.971, 10.098, 20.52], [3.613, 0.213, 12.028], [1.292, 2.764, 16.099], [9.267, 8.835, 16.276], [6.514, 5.173, 11.883], [2.189, 1.334, 18.012], [4.478, 1.126, 14.653], [6.666, 10.107, 20.759], [5.36, 5.188, 18.732]]}, "run_times": ["melt and quench of 2 cells with the learned potential PET-MAD, 64 runs (161 atoms): 2,061 to 5,702 s each on 4 vCPUs (AMD EPYC, Intel Xeon).", "r²SCAN relaxation, 128 runs (161 atoms): 118 to 1,322 s each on 16 vCPUs (AMD EPYC, Intel Xeon).", "HSE06 single point, 4 runs (161 atoms): 533 to 965 s each on 16 vCPUs (AMD EPYC, Intel Xeon)."]}